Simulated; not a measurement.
{"formula": "AsP3", "space_group": "Cm", "property": "electric field gradients and quadrupole couplings", "method": {"name": "r²SCAN+rVV10", "program": "dft", "known_error": "In our tests on 74 crystals, 83 quadrupole couplings of various elements lay typically 10% from the measured ones, and within 25% four times in five, though small ones can be far off."}, "notes": ["The gradients are for atoms at rest. Vzz is the tensor's principal value of largest size. A coupling is the size of eQVzz/h, for the isotope's tabulated quadrupole moment Q (Stone, IAEA, INDC(NDS)-0833, 2021). A site's number counts its element's sites in the structure's order."], "caution": "The crystal's structure or ground state is in some doubt; see the notes after the results.", "structure": {"cell": {"a": 10.798, "b": 3.388, "c": 4.524, "beta": 91.86}, "sites": [["As", "2a", 0, 0, 0], ["P", "2a", 0.209, 0, 0.1915], ["P", "2a", 0.5108, 0, 0.6492], ["P", "2a", 0.708, 0, 0.5155]], "relaxed_in": "r²SCAN+rVV10", "starting_structure": "a calculated one from the Alexandria database"}, "values": {"sites": {"As": {"Vzz_1e21_V_per_m2": -14.1, "asymmetry": 0.21, "Vzz_axis": "at 64° to its shortest bond (to P)", "isotope": "75As", "quadrupole_coupling_size_MHz": 106, "highest_NQR_line_MHz": 53.5}, "P1": {"Vzz_1e21_V_per_m2": -8.23, "asymmetry": 0.03}, "P2": {"Vzz_1e21_V_per_m2": -6.99, "asymmetry": 0.19}, "P3": {"Vzz_1e21_V_per_m2": -8.36, "asymmetry": 0.02}}}, "ground_state": {"method": "r²SCAN+rVV10", "program": "dft", "energy_above_hull_meV_per_atom": 29, "magnetic_order": "none"}, "notes_on_the_results": {"notes": ["By Löwdin's projections, As's p orbital along the axis of Vzz holds 1.24 electrons, and the two across it 0.95 each on average. These counts move charge from anions to cations, so they compare only between sites with like neighbours, and to about 0.03 electron. In our tests such counts followed large changes of a gradient, but not always those of about 10%.", "The remaining notes are on the crystal's structure and ground state.", "In r²SCAN+rVV10, a gap as narrow as this crystal's is often half the real one, or less."]}, "run_times": {"this_property": ["r²SCAN+rVV10 single point with electric field gradients (4 atoms, 480 k-points): 13 s on 4 vCPUs (AMD EPYC).", "r²SCAN+rVV10 single point (4 atoms, 480 k-points): 15 s on 4 vCPUs (AMD EPYC).", "Together these used 1.9 vCPU-minutes."]}}